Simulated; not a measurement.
{"formula": "Zr5AgSb3", "space_group": "P6_3/mcm", "property": "Bader charges", "method": {"name": "r²SCAN, with Bader's analysis of the density", "program": "our DFT code", "known_error": "In our tests on over 100 crystals, our DFT code's and VASP's mean charges of an element differed by 0.01 e in the median, and by about 0.3 e at most, in perchlorates, where our DFT code's match a calculation with all the electrons."}, "notes": ["Sites are numbered by element in the order of the structure's list, and are given only where an element's atoms differ by 0.05 e or more.", "A Bader charge is not an oxidation state: in a salt it's usually smaller, and in an alloy it also counts how the atoms share the space.", "Our own script averages the atoms' charges, and gives any maximum of the density on a bond between two like atoms of a non-metal or metalloid to those atoms.", "Electrons between the atoms, as in an electride, count as an atom's unless the density has a maximum there.", "The values leave out spin–orbit coupling."], "values": {"mean_charges_e": {"Zr": 1.16, "Ag": -1.07, "Sb": -1.57}, "charges_of_unlike_sites_e": {"Zr1": 0.91, "Zr2": 1.32}, "mean_basin_volumes_Å3": {"Zr": 16.6, "Ag": 21.6, "Sb": 29.5}}, "structure": {"cell": {"a": 8.707, "c": 5.882}, "sites": [["Zr", "4d", "1/3", "2/3", 0], ["Zr", "6g", 0.2789, 0, 0.25], ["Ag", "2b", 0, 0, 0], ["Sb", "6g", 0.6201, 0, 0.25]], "relaxed_in": "r²SCAN", "starting_structure": "a calculated one from the Materials Project"}, "ground_state": {"method": "r²SCAN", "program": "our DFT code", "energy_above_hull_meV_per_atom": 0, "magnetic_order": "none"}, "run_times": {"this_property": ["Our DFT code, r²SCAN single point with Bader charges (18 atoms, 324 k-points): 15 s on 16 vCPUs (AMD EPYC)."]}}